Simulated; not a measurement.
{"formula": "Am6ReO12", "space_group": "R-3", "property": "relaxed structure and formation energy", "method": {"name": "r²SCAN", "program": "dft", "known_error": "On compounds of Pa to Cm in our tests, with or without rVV10, it missed over 50 measured formation enthalpies by 0.07 to 0.08 eV per atom and 147 volumes by 2.2% on average."}, "notes": ["DFT took every step of the relaxation. No distortion of lower symmetry was looked for, except any that an order of spins or orbitals brings, so the crystal may be unstable against one.", "The hull is built from a list of measured and predicted phases of these elements, in the same method. Most of those were relaxed by a learned potential and then loosely by DFT, which in a few left the potential's cell as it was.", "In our tests the cohesive energies of 22 transition metals missed by 0.4 eV per atom on average, and a compound carries its elements' errors in proportion.", "In our tests the cohesive energies of Th to Cm missed by up to 1 eV per atom.", "The density takes Am's mass number as 243.", "The states at the Fermi level are averaged over about 0.1 eV.", "A label such as O1 counts that element's sites, in the structure's order.", "Our list of phases has no other structure of this formula, so none was compared.", "Nearly all the compounds of Am from which the hull is built are copies of like elements' compounds, so a missing competing phase is likelier than usual.", "A partly filled 5f shell has several states in r²SCAN, and a calculation can end in one that is up to 0.1 eV per atom above the lowest, with another gap and another ranking of the magnetic orders. In our tests against measurement, r²SCAN bound trivalent americium too weakly, by about 0.8 eV for each Am atom, and tetravalent by 0.4. So it can make americium divalent where it really isn't.", "The moments on americium are the spins alone, without the orbital moment. In trivalent americium, the usual kind, the orbital moment cancels the spin, so americium may really have no moment.", "Americium has no stable isotope, so this crystal is radioactive.", "r²SCAN puts the filled 5f levels of americium too high and the empty ones too low, which can close a gap, and then makes its magnetic order unreliable.", "Without a U, r²SCAN can turn an insulating oxide or halide with moments into a metal.", "The calculation leaves out spin–orbit coupling, which is strong on Re, and can change or remove the moments, and with them the order and any gap.", "r²SCAN can give a metal moments that are too large, or that the real one lacks, and can choose the wrong order."], "caution": "Some of these results are doubtful; see the notes after them.", "structure": {"cell": {"a": 9.988, "c": 9.592}, "sites": [["Am", "18f", 0.0482, 0.2561, 0.6538], ["Re", "3a", 0, 0, 0], ["O", "18f", 0.0345, 0.226, 0.402], ["O", "18f", 0.0419, 0.1861, 0.8942]], "relaxed_in": "r²SCAN", "before_relaxation": {"source": "a guess, made by putting other elements into another crystal's structure, with its cell estimated from like compounds, by learned potentials and a fit to DFT's volumes", "space_group": "R-3", "cell": {"a": 10.011, "c": 9.552}, "sites": [["Am", "18f", 0.0441, 0.2551, 0.645], ["Re", "3a", 0, 0, 0], ["O", "18f", 0.0351, 0.2245, 0.4018], ["O", "18f", 0.0387, 0.1808, 0.8908]]}}, "values": {"formation_energy_eV_per_atom": -2.982, "energy_above_hull_meV_per_atom": 23, "cohesive_energy_eV_per_atom": 5.9, "band_gap_eV": 0.0, "states_at_fermi_level_per_eV_per_atom": 0.42, "unenhanced_sommerfeld_coefficient_mJ_per_K2_per_mol_of_atoms": 0.99, "density_g_per_cm3": 11.04, "volume_Å3_per_atom": 14.54, "magnetic_order": "ferromagnetic", "kind_of_order_is_decided_in_this_method": true, "net_moment_μB_per_formula_unit": 37.0, "dimensions_of_bonding": 3, "is_polar": false, "nearest_neighbours_Å": {"Re–O": 1.97, "Am–O": 2.24}, "neighbours": {"Am": "7 O at 2.24 to 2.60 Å", "Re": "6 O at 1.97 Å [ReO₆ octahedron, angles 84 to 96°]", "O1": "4 Am at 2.24 to 2.43 Å", "O2": "1 Re at 1.97 Å and 3 Am (1 at 2.40, 1 at 2.49 and 1 at 2.60 Å)"}, "shortest_distances_of_other_pairs_Å": {"Am–Re": 3.64, "Am–Am": 3.65}, "lowest_mixture_of_other_formulas": [{"formula": "Am2ReO5", "space_group": "I4/m", "share_of_atoms": 0.421, "formation_energy_eV_per_atom": -2.739, "structure_is_by_analogy": true}, {"formula": "Am9O16", "space_group": "P-1", "share_of_atoms": 0.329, "formation_energy_eV_per_atom": -3.191, "structure_is_by_analogy": true}, {"formula": "Am7O12", "space_group": "R-3", "share_of_atoms": 0.25, "formation_energy_eV_per_atom": -3.207, "structure_is_by_analogy": true}], "energy_above_that_mixture_meV_per_atom": 23}, "notes_on_the_results": {"notes": ["Through its 7 O, Am shares edges with 8 Am and 1 Re, and corners with 2 Am and 1 Re. Through its 6 O, Re shares edges with 6 Am, and corners with 6 Am.", "The formation energy is relative to distorted double hcp Am (antiferromagnetic in r²SCAN, unlike the real metal), hcp Re and O₂ molecules.", "The relaxed crystal is itself among the listed phases, one built by analogy with a form of Ho₆ReO₁₂.", "The Re ions lie on a symmetry axis and, by a rough count from the net moment, may have their d level partly filled, and no run started from a Jahn–Teller distortion that alternates from ion to ion. So r²SCAN could have missed a gap that needs such a distortion, or an order of the orbitals or charges.", "Its bands and formation energy have no values with spin–orbit coupling, since the run with it ended with other moments than the run without, which may or may not be the coupling's doing. Those runs have no gap, with the coupling or without it."]}, "run_times": {"relaxation_and_ground_state": ["r²SCAN single point (19 atoms, 54 k-points, spin-polarised): 68 s on 4 vCPUs (Intel Xeon).", "r²SCAN single point, 16 runs (spin-polarised): from 16 s (19 atoms, 5×5×5 k-mesh, light settings) to 11 min (76 atoms, 108 k-points) on 16 vCPUs, summing to 35 min.", "r²SCAN relaxation, 5 runs (spin-polarised): from 1.8 min (38 atoms, 50 k-points, 5 steps) to 48 min (38 atoms, 96 k-points, 11 steps) on 16 vCPUs, summing to 62 min.", "r²SCAN single point with band energies, 3 runs (19 atoms, 432 k-points, spin-polarised): from 53 s (bands at 37 k-points) to 2.7 min (bands at 15 k-points) on 16 vCPUs, summing to 4.6 min.", "r²SCAN single point with density of states (19 atoms, 81 k-points, 648-point k-mesh for the density of states, spin-polarised): 24 s on 16 vCPUs (AMD EPYC).", "r²SCAN+SOC single point with density of states (19 atoms, 81 k-points, 648-point k-mesh for the density of states): 6.5 min on 16 vCPUs (Intel Xeon).", "Together these used 29 vCPU-hours."]}}